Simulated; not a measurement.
{"formula": "MgMnTi(PO4)3", "space_group": "Cc", "property": "piezoelectric response", "method": {"name": "PBEsol+U (U = 3.9 eV on Mn), from the Berry phases and stresses of strained cells, the Born charges and the vibrations at Γ, at 0 K, in its magnetic order", "program": "dft", "known_error": "In our tests of r²SCAN on three crystals like wurtzite, d₃₃ was 2 to 20% from the measured one, and a soft crystal's coefficients, or those whose electrons' and atoms' parts largely cancel, can be much further off; none of those tests was in PBEsol+U."}, "notes": ["The coefficients are the independent ones of one domain, in Voigt's notation, with x along a and y in the plane of a and b. e is for a held strain, and d for a free crystal.", "The remaining notes are on the crystal's structure and ground state.", "In our tests on oxides, the gap in r²SCAN with a U missed measured ones by 0.5 eV on average, and was about as often too wide as too narrow.", "r²SCAN+U can choose the wrong magnetic order, or give one to a crystal that really has none.", "With a U, an order of the d orbitals can distort a crystal far more than it really does."], "values": {"largest_longitudinal_e_C_per_m2": 0.36, "largest_longitudinal_d_pC_per_N": 2.7, "largest_shear_d_pC_per_N": 3.7, "size_of_hydrostatic_d_pC_per_N": 1.8, "largest_longitudinal_g_mV_m_per_N": 28.2, "largest_thickness_coupling_k2_percent": 0.8, "largest_shear_thickness_coupling_k2_percent": 0.6, "largest_clamped_film_e31f_C_per_m2": 0.22, "largest_harvesting_figure_GPa": 0.5, "e_C_per_m2": {"e11": -0.17, "e12": -0.17, "e13": -0.07, "e15": 0.16, "e24": 0.13, "e26": -0.15, "e31": 0.19, "e32": -0.05, "e33": 0.18, "e35": -0.04}, "d_pC_per_N": {"d11": -0.6, "d12": -0.7, "d13": -0.1, "d15": 3.7, "d24": 2.2, "d26": -2.9, "d31": 1.0, "d32": -1.0, "d33": 1.0, "d35": -0.9}, "elastic_constants_GPa": {"C11": 186, "C12": 84.7, "C13": 86.0, "C22": 229, "C23": 99.5, "C33": 202, "C44": 58.7, "C55": 46.1, "C66": 52.1, "C15": 1.3, "C25": 16.3, "C35": 21.4, "C46": -1.6}}, "structure": {"cell": {"a": 14.427, "b": 8.514, "c": 8.526, "beta": 124.41}, "sites": [["Mg", "4a", 0, 0.2475, 0], ["Mn", "4a", 0.1426, 0.2547, 0.8612], ["Ti", "4a", 0.3545, 0.2483, 0.6469], ["P", "4a", 0.0993, 0.399, 0.4526], ["P", "4a", 0.2462, 0.041, 0.2594], ["P", "4a", 0.3966, 0.3978, 0.0476], ["O", "4a", 0.0139, 0.3251, 0.2549], ["O", "4a", 0.083, 0.3487, 0.6028], ["O", "4a", 0.0831, 0.4201, 0.9356], ["O", "4a", 0.1525, 0.143, 0.1051], ["O", "4a", 0.1978, 0.0645, 0.8388], ["O", "4a", 0.2153, 0.3488, 0.4998], ["O", "4a", 0.2845, 0.3553, 0.0116], ["O", "4a", 0.3045, 0.0621, 0.6891], ["O", "4a", 0.3417, 0.1462, 0.4166], ["O", "4a", 0.4033, 0.3423, 0.8817], ["O", "4a", 0.4152, 0.4222, 0.5582], ["O", "4a", 0.4857, 0.3259, 0.2422]], "relaxed_in": "r²SCAN+U (U = 1.7 eV on Mn and 1.4 eV on Ti)", "starting_structure": "a calculated one from the Materials Project"}, "ground_state": {"method": "r²SCAN+U", "program": "dft", "energy_above_hull_meV_per_atom": 24, "magnetic_order": "ferromagnetic"}, "notes_on_the_results": {"notes": ["Perturbation theory here doesn't take r²SCAN+U with spin, so the crystal was relaxed again in PBEsol+U, with a U of 3.9 eV on Mn. These results are for that crystal, and the structure that is given is the one from which it began. The new cell is 0.4% larger, and its gap on the k-mesh is 1.07 eV. Part of any difference from a crystal whose values are in another functional is then the functional's.", "The longitudinal e is largest in size along (x, y, z) = (−0.80, 0.00, 0.60), at +0.36 C/m². Of that, +0.11 comes from the electrons with the atoms held, and +0.25 from the atoms' shifts, to which the vibration at 1184 cm⁻¹ (65% O and 35% P, by kinetic energy) gives +0.26.", "A plate's most nearly longitudinal thickness vibration has a coupling k² of up to 0.8%, with the plate's normal along (x, y, z) = (−0.77, 0.00, 0.63). Along it, the static permittivity with the cell held is 10.5, and the stiffness against stretching is 166 GPa. A shear thickness vibration's k² is up to 0.6%, with the normal along (x, y, z) = (0.96, 0.28, 0.00).", "In a film that its substrate holds in the plane, the transverse coefficient e₃₁,f, which is the charge on its faces for a stretch in the plane, is up to 0.22 C/m² in size, with the film's normal along (x, y, z) = (0.78, 0.00, 0.62). The harvesting figure e₃₁,f²/ε is up to 0.5 GPa, with the normal along (x, y, z) = (0.82, 0.00, 0.58), where the film's relative permittivity is 10.7.", "In size, the largest longitudinal d is 2.7 pC/N, along (x, y, z) = (−0.77, 0.00, 0.64). The largest voltage coefficient g of a plate with electrodes on its faces, which is d over the free crystal's permittivity, both along its normal, is 28.2 mV m/N, along (x, y, z) = (−0.79, 0.00, 0.61). The largest shear coefficient of any cut is 3.7 pC/N in size, with the field along a, and the shear in a plane that contains the field. The hydrostatic coefficient, which is the polarisation that an equal pressure on all sides gives, is 1.8 pC/N in size.", "The remaining notes are on the crystal's structure and ground state.", "The crystal's relaxation began in space group R3c with 36 atoms in the primitive cell, and didn't keep that symmetry."]}, "run_times": {"this_property": ["PBEsol+U single point, 2 runs (36 atoms, 24 k-points, spin-polarised): 38 to 48 s each on 4 vCPUs (AMD EPYC).", "PBEsol+U search for the lowest filling of the orbitals (36 atoms, 6 k-points, spin-polarised, light settings): 14 s on 4 vCPUs (AMD EPYC).", "PBEsol+U relaxation, 2 runs (36 atoms, spin-polarised): 2.6 min (105 k-points, 2 steps) and 6.4 min (24 k-points, 13 steps) on 16 vCPUs (Intel Xeon).", "PBEsol+U single point with band energies, 2 runs (36 atoms, 105 k-points, spin-polarised): 73 s (bands at 25 k-points) and 92 s (bands at 74 k-points) on 16 vCPUs (AMD EPYC).", "PBEsol+U DFPT Γ-point phonons, permittivity and Born charges with their ground state (36 atoms, 60 k-points, 96-point k-mesh for the field's response in a reduced basis, spin-polarised): 2.1 h on 16 vCPUs (AMD EPYC).", "PBEsol+U single point with Berry-phase polarisation, 9 runs (36 atoms, 4×4×4 k-mesh, spin-polarised): 87 s to 6.1 min each on 16 vCPUs, summing to 23 min.", "Together these used 43 vCPU-hours."]}}